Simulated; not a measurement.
{"formula": "Cs2TlRhF6", "space_group": "Fm-3m", "property": "band gap", "method": {"name": "HSE06, without phonons or spin–orbit coupling, but for the values that name the coupling", "program": "dft", "known_error": "In our tests on 13 compounds of Ru, Rh or Os without moments, to which it gave under 2.3 eV, HSE06's gap was always wider than the measured one, by 0.35 eV on average."}, "notes": ["If this gap lies between the filled and the empty d levels of Rh, excitations within that shell can absorb light far below it.", "HSE06's band edges were sought on its k-mesh, at points where the ground state's bands lie at or near their edges, and where its own levels pointed to a narrower gap. So a place that symmetry doesn't fix is usually taken from those bands, and is only rough.", "The change that spin–orbit coupling makes to the gap is from HSE06 made self-consistent with it.", "In our tests on five halides of Tl or Pb, HSE06's gap with the coupling was 0.4 to 1.0 eV narrower than the measured one.", "Coordinates of k are in the reciprocal axes of the conventional cell."], "structure": {"cell": {"a": 9.228}, "sites": [["Cs", "8c", 0.25, 0.25, 0.25], ["Tl", "4a", 0, 0, 0], ["Rh", "4b", 0.5, 0.5, 0.5], ["F", "24e", 0.2841, 0, 0]], "relaxed_in": "r²SCAN", "starting_structure": "a calculated one from the Materials Project"}, "values": {"band_gap_eV": 4.34, "gap_type": "indirect, but nearly direct", "valence_top_at": "X", "conduction_bottom_at": "near k = (0.5, 0.5, 0)", "least_direct_gap_eV": 4.37, "least_direct_gap_at": "near k = (0.5, 0.5, 0)", "band_gap_with_spin_orbit_eV": 4.08, "least_direct_gap_with_spin_orbit_eV": 4.1}, "ground_state": {"method": "r²SCAN", "program": "dft", "energy_above_hull_meV_per_atom": 0, "band_gap_eV": 2.53, "band_gap_with_spin_orbit_eV": 2.3, "magnetic_order": "none"}, "run_times": {"this_property": ["HSE06 single point (10 atoms, 4×4×4 k-mesh): 9 s on 16 vCPUs (AMD EPYC).", "HSE06 single point with band energies (10 atoms, 3×3×3 k-mesh, bands at 3 k-points): 9 s on 16 vCPUs (Intel Xeon).", "HSE06+SOC single point with band energies (10 atoms, 3×3×3 k-mesh, bands at 3 k-points): 41 s on 16 vCPUs (AMD EPYC).", "Together these used 16 vCPU-minutes."]}}